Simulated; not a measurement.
{"formula": "Ag3In3SnS8", "space_group": "R-3m", "property": "orbital make-up of the electronic states", "method": {"name": "r²SCAN, with Löwdin's projections of the states", "program": "our DFT code", "known_error": "In our tests on 61 crystals, our DFT code and VASP agreed within 0.05 eV on a centre and 1 point on a share nine times in ten, but another choice of orbitals often changes a share by 10 to 60% of itself, and typically moves a centre by 0.1 eV, or by 0.3 for an early metal's d and 0.7 for a metal's p."}, "notes": ["Our DFT code projects the states on free atoms' orbitals, made orthogonal by Löwdin's method, and our own script averages over energy, so counts and shares are approximate.", "A shell's centre is the mean energy of the middle 80% of its filled states, over all its element's atoms, and its marks are the means around their 10% and 90% points. Its count includes its share of the bonds, so a formally empty shell has one too.", "Energies are from the valence-band top, and states are counted down to −12 eV, or −17 for In 5s, In 5p, Sn 5s, Sn 5p and S 3p. A shell may have gaps between its marks, so its centre is a mean and needn't be a level. Weight in a distant band can pull a mark far out, and the centre too.", "The shares of the highest filled and the lowest empty state are means over any states that are degenerate with them. Those within 0.3 eV can differ, since a flatter band nearby can outweigh that state.", "The rest of the states lies in shells that aren't named, such as most elements' outer s, or in no orbital, as between the atoms. Most metals' empty p shells aren't projected on, so their neighbours' counts and shares take in part of that weight.", "These states are calculated without spin–orbit coupling, which would split In 5p and Sn 5p.", "The remaining notes are on the crystal's structure and ground state.", "r²SCAN puts Cu's and Ag's filled d levels too high, so such a compound's gap is typically 0.6 to 1.1 eV too narrow, and can close."], "structure": {"cell": {"a": 7.538, "c": 19.303}, "sites": [["Ag", "9d", 0.5, 0, 0.5], ["In", "9e", 0.5, 0, 0], ["Sn", "3a", 0, 0, 0], ["S", "6c", 0, 0, 0.2581], ["S", "18h", 0.1612, 0.8388, 0.077]], "relaxed_in": "r²SCAN", "starting_structure": "a calculated one from the Alexandria database"}, "values": {"filled_shells": {"Ag 4d": {"electrons_per_atom": 9.8, "centre_eV": -3.09, "lower_mark_eV": -4.2, "upper_mark_eV": -1.5}, "In 5s": {"electrons_per_atom": 0.9, "centre_eV": -6.15, "lower_mark_eV": -12.9, "upper_mark_eV": -2.6}, "In 5p": {"electrons_per_atom": 1.5, "centre_eV": null, "lower_mark_eV": null, "upper_mark_eV": -1.5}, "Sn 5s": {"electrons_per_atom": 1.2, "centre_eV": -8.07, "lower_mark_eV": -14.0, "upper_mark_eV": -5.9}, "Sn 5p": {"electrons_per_atom": 2.0, "centre_eV": null, "lower_mark_eV": null, "upper_mark_eV": -2.4}, "S 3p": {"electrons_per_atom": 4.7, "centre_eV": -2.86, "lower_mark_eV": -5.6, "upper_mark_eV": -0.7}}, "shares_within_0.3_eV_of_the_valence_band_top_percent": {"S 3p": 71, "Ag 4d": 24, "In 5p": 1, "In 5s": 1, "the rest": 3}, "shares_within_0.3_eV_of_the_conduction_band_bottom_percent": {"In 5s": 37, "S 3p": 21, "Ag 4d": 4, "In 5p": 1, "the rest": 37}, "shares_of_the_highest_filled_state_percent": {"S 3p": 66, "Ag 4d": 21, "In 5s": 5, "the rest": 7}, "shares_of_the_lowest_empty_state_percent": {"In 5s": 33, "S 3p": 24, "Ag 4d": 7, "the rest": 36}}, "ground_state": {"method": "r²SCAN", "program": "our DFT code", "energy_above_hull_meV_per_atom": 35, "magnetic_order": "none"}, "notes_on_the_results": {"notes": ["Part of In 5p lies far down, among the s bands, which pull its lower mark down to −13.4 eV, and can pull its centre too, which comes out at −6.71 eV, so neither is given as a value.", "Part of Sn 5p lies far down, among the s bands, which pull its lower mark down to −13.1 eV, and can pull its centre too, which comes out at −6.24 eV, so neither is given as a value."]}, "run_times": {"this_property": ["Our DFT code, r²SCAN single point with density of states (15 atoms, 5×5×5 k-mesh, 9×9×9 k-mesh for the density of states): 19 s on 16 vCPUs (AMD EPYC)."]}}